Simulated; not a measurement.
{"formula": "YRh4Al8", "space_group": "I4/mmm", "property": "Bader charges", "method": {"name": "r²SCAN, with Bader's analysis of the density", "program": "our DFT code", "known_error": "In our tests on over 100 crystals, our DFT code's and VASP's mean charges of an element differed by 0.01 e in the median, and by about 0.3 e at most, in perchlorates, where our DFT code's match a calculation with all the electrons."}, "notes": ["Sites are numbered by element in the order of the structure's list, and are given only where an element's atoms differ by 0.05 e or more.", "A Bader charge is not an oxidation state: in a salt it's usually smaller, and in an alloy it also counts how the atoms share the space.", "Our own script averages the atoms' charges, and gives any maximum of the density on a bond between two like atoms of a non-metal or metalloid to those atoms.", "Electrons between the atoms, as in an electride, count as an atom's unless the density has a maximum there."], "structure": {"cell": {"a": 8.631, "c": 5.422}, "sites": [["Y", "2a", 0, 0, 0], ["Rh", "8f", 0.25, 0.25, 0.25], ["Al", "8i", 0.3425, 0, 0], ["Al", "8j", 0.2758, 0.5, 0]], "relaxed_in": "r²SCAN", "starting_structure": "a calculated one from the Alexandria database"}, "values": {"mean_charges_e": {"Y": 1.65, "Rh": -2.98, "Al": 1.28}, "charges_of_unlike_sites_e": {"Al1": 1.05, "Al2": 1.51}, "mean_basin_volumes_Å3": {"Y": 15.1, "Rh": 27.1, "Al": 9.8}}, "ground_state": {"method": "r²SCAN", "program": "our DFT code", "energy_above_hull_meV_per_atom": 89, "magnetic_order": "none"}, "run_times": {"this_property": ["Our DFT code, r²SCAN single point with Bader charges (13 atoms, 500 k-points): 45 s on 4 vCPUs (Intel Xeon)."]}}